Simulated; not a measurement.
{"series": "The ions of AsPhX2, in the gas", "what_changes": "the ligand X", "about": "These values are gathered from the members' own records, and the series may have further members that aren't given here. A pair of members is compared in the methods that have both. The methods disagree on it if two put it in opposite orders, each by more than any stated margin, and it's otherwise too close to tell if one is within that margin. Signs are counted likewise. A percentage is null where the mean size is within the margin. Agreement between methods doesn't show that they're right.", "quantities": [{"quantity": "the vertical ionisation energy, in eV", "methods_and_checks": ["Single points in PySCF, in a triple-zeta basis with diffuse functions (quadruple zeta for CCSD(T)), on ωB97X-D3(BJ) structures, with a shared spin–orbit shift and, unless the value is vertical, zero-point energy. A member may never have been made. The check that follows covers only the members that are marked as within it. On 58 measured vertical ionisation energies of main-group molecules (all closed-shell, and mostly halides, hydrides and organics), ωB97M-V is off by a mean of 0.14 eV (1.3%), which passes the limit of 3% that was set beforehand, as do its trends."], "members": [{"member": "AsH2Ph (X = H)", "ωB97M-V": 9.15, "PBE0-D3(BJ)": 9.07, "r²SCAN-D4": 8.96, "B2GP-PLYP-D3(BJ)": 9.23, "CCSD(T)": 9.32}, {"member": "AsMe2Ph (X = Me)", "ωB97M-V": 8.56, "PBE0-D3(BJ)": 8.46, "r²SCAN-D4": 8.38, "B2GP-PLYP-D3(BJ)": 8.53, "CCSD(T)": 8.63}, {"member": "AsPhCl2 (X = Cl)", "ωB97M-V": 9.49, "PBE0-D3(BJ)": 9.35, "r²SCAN-D4": 9.16, "B2GP-PLYP-D3(BJ)": 9.55, "CCSD(T)": 9.64}], "agreement": {"margin": 0.05, "all methods": {"on_each_member's_sign": {"agree": 3, "disagree": 0}, "on_each_pair's_order": {"agree": 3, "disagree": 0}}, "PBE0-D3(BJ) against ωB97M-V": {"on_each_member's_sign": {"agree": 3, "disagree": 0}, "on_each_pair's_order": {"agree": 3, "disagree": 0}, "mean_difference": -0.107, "mean_absolute_difference_as_percent_of_the_mean_size": 1.2, "mean_absolute_difference_in_changes_between_members_as_percent_of_their_mean_size": 6.5}, "r²SCAN-D4 against ωB97M-V": {"on_each_member's_sign": {"agree": 3, "disagree": 0}, "on_each_pair's_order": {"agree": 3, "disagree": 0}, "mean_difference": -0.233, "mean_absolute_difference_as_percent_of_the_mean_size": 2.6, "mean_absolute_difference_in_changes_between_members_as_percent_of_their_mean_size": 16.1}, "B2GP-PLYP-D3(BJ) against ωB97M-V": {"on_each_member's_sign": {"agree": 3, "disagree": 0}, "on_each_pair's_order": {"agree": 3, "disagree": 0}, "mean_difference": 0.0367, "mean_absolute_difference_as_percent_of_the_mean_size": 0.6, "mean_absolute_difference_in_changes_between_members_as_percent_of_their_mean_size": 11.8}, "CCSD(T) against ωB97M-V": {"on_each_member's_sign": {"agree": 3, "disagree": 0}, "on_each_pair's_order": {"agree": 3, "disagree": 0}, "mean_difference": 0.13, "mean_absolute_difference_as_percent_of_the_mean_size": 1.4, "mean_absolute_difference_in_changes_between_members_as_percent_of_their_mean_size": 10.8}}}, {"quantity": "the adiabatic ionisation energy, in eV", "methods_and_checks": ["Single points in PySCF, in a triple-zeta basis with diffuse functions (quadruple zeta for CCSD(T)), on ωB97X-D3(BJ) structures, with a shared spin–orbit shift and, unless the value is vertical, zero-point energy. A member may never have been made. Each ion has the lowest form that any start reached. Other isomers weren't searched for, and may lie lower. The check that follows covers only the members that are marked as within it. On 34 measured adiabatic ionisation energies of main-group molecules (mostly small hydrides, halides and alkyls, and none of Ga, In, Sn or Zn), ωB97M-V is off by a mean of 0.16 eV (1.6%), which passes the limit of 3% that was set beforehand, as do its trends."], "members": [{"member": "AsH2Ph (X = H)", "ωB97M-V": 8.46, "PBE0-D3(BJ)": 8.3, "r²SCAN-D4": 8.25, "B2GP-PLYP-D3(BJ)": 8.41, "CCSD(T)": 8.51}, {"member": "AsMe2Ph (X = Me)", "ωB97M-V": 7.7, "PBE0-D3(BJ)": 7.53, "r²SCAN-D4": 7.51, "B2GP-PLYP-D3(BJ)": 7.68, "CCSD(T)": 7.76}, {"member": "AsPhCl2 (X = Cl)", "ωB97M-V": 9.07, "PBE0-D3(BJ)": 8.86, "r²SCAN-D4": 8.77, "B2GP-PLYP-D3(BJ)": 9.0, "CCSD(T)": 9.09}], "agreement": {"margin": 0.05, "all methods": {"on_each_member's_sign": {"agree": 3, "disagree": 0}, "on_each_pair's_order": {"agree": 3, "disagree": 0}}, "PBE0-D3(BJ) against ωB97M-V": {"on_each_member's_sign": {"agree": 3, "disagree": 0}, "on_each_pair's_order": {"agree": 3, "disagree": 0}, "mean_difference": -0.18, "mean_absolute_difference_as_percent_of_the_mean_size": 2.1, "mean_absolute_difference_in_changes_between_members_as_percent_of_their_mean_size": 3.6}, "r²SCAN-D4 against ωB97M-V": {"on_each_member's_sign": {"agree": 3, "disagree": 0}, "on_each_pair's_order": {"agree": 3, "disagree": 0}, "mean_difference": -0.233, "mean_absolute_difference_as_percent_of_the_mean_size": 2.8, "mean_absolute_difference_in_changes_between_members_as_percent_of_their_mean_size": 8.0}, "B2GP-PLYP-D3(BJ) against ωB97M-V": {"on_each_member's_sign": {"agree": 3, "disagree": 0}, "on_each_pair's_order": {"agree": 3, "disagree": 0}, "mean_difference": -0.0467, "mean_absolute_difference_as_percent_of_the_mean_size": 0.6, "mean_absolute_difference_in_changes_between_members_as_percent_of_their_mean_size": 3.6}, "CCSD(T) against ωB97M-V": {"on_each_member's_sign": {"agree": 3, "disagree": 0}, "on_each_pair's_order": {"agree": 3, "disagree": 0}, "mean_difference": 0.0433, "mean_absolute_difference_as_percent_of_the_mean_size": 0.5, "mean_absolute_difference_in_changes_between_members_as_percent_of_their_mean_size": 2.9}}}, {"quantity": "the peak of the total cross section for ionisation by electrons, in Å²", "methods_and_checks": ["The binary-encounter-Bethe (BEB) model, on PySCF's Hartree–Fock orbitals with its threshold moved to DFT's ionisation energy, or on G₀W₀'s levels from ωB97X-D3(BJ). Both have core potentials beyond Ne. On 13 measured peak cross sections of main-group molecules (etchants, CO2 and halides of Si, Ga, Ge and Sn), BEB on Hartree–Fock's levels is off by a mean of 1.54 Å² (20.6%), and it misses the limits that were set beforehand (20% in values, 50% in their differences, and 85% of those with the right sign). On those 13, BEB on G₀W₀'s levels is off by 22.7%, and misses the limits too. On 7 more (alcohols, oxides of nitrogen and C2H2), which are too few to judge, the two are off by 12.5% and 20.6%, or 16.1% and 19.5% with a rough value for SiMe4."], "members": [{"member": "AsH2Ph (X = H)", "BEB on Hartree–Fock's levels": 17.1, "BEB on G₀W₀'s levels": 18.9}, {"member": "AsMe2Ph (X = Me)", "BEB on Hartree–Fock's levels": 22.4, "BEB on G₀W₀'s levels": 25.0}, {"member": "AsPhCl2 (X = Cl)", "BEB on Hartree–Fock's levels": 21.5, "BEB on G₀W₀'s levels": 24.4}], "agreement": {"BEB on G₀W₀'s levels against BEB on Hartree–Fock's levels": {"on_each_member's_sign": {"agree": 3, "disagree": 0}, "on_each_pair's_order": {"agree": 3, "disagree": 0}, "mean_difference": 2.43, "mean_absolute_difference_as_percent_of_the_mean_size": 12.0, "mean_absolute_difference_in_changes_between_members_as_percent_of_their_mean_size": 20.8}}}, {"quantity": "the mean static electronic polarisability, in Å³", "methods_and_checks": ["ωB97M-V without its VV10 term, in PySCF, with all electrons in x2c-TZVPPall and diffuse functions. The polarisability is the electronic part alone, from the dipole in small static fields. The check that follows covers only the members that are marked as within it. On 16 measured polarisabilities (of hydrides, halides, three metallocenes and OsO4), ωB97M-V is off by a mean of 0.31 Å³ (3.6%), which passes the limit of 6% that was set beforehand, as do its trends."], "members": [{"member": "AsH2Ph (X = H)", "ωB97M-V": 15.3}, {"member": "AsMe2Ph (X = Me)", "ωB97M-V": 19.1}, {"member": "AsPhCl2 (X = Cl)", "ωB97M-V": 19.3}]}]}